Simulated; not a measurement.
{"formula": "CuC6N2H4SCl", "space_group": "Ima2", "property": "spin–orbit splittings at the band edges", "method": {"name": "r²SCAN with spin–orbit coupling", "program": "dft", "known_error": "In our tests on 11 semiconductors with no atom heavier than tellurium, r²SCAN's split-off energies were typically 5% under the measured ones (in Carrier and Wei, arXiv:cond-mat/0403409), while its gaps are usually too narrow, and its spin splittings have had only one test against measurement (Sakano et al., arXiv:1205.3005)."}, "notes": ["The bands, and so the gap, were made self-consistent with spin–orbit coupling, with no atom moved.", "Coordinates of k are in the reciprocal axes of the conventional cell.", "The remaining notes are on the crystal's structure and ground state.", "r²SCAN binds monovalent Cu in halides too weakly against divalent Cu and the metal, by 0.3 to 0.5 eV for each Cu atom in our tests against measurement. So it makes the real CuCl, CuBr and CuI unstable, and halides with less Cu too stable.", "r²SCAN+rVV10 puts Cu's and Ag's filled d levels too high, so such a compound's gap is typically 0.6 to 1.1 eV too narrow, and can close."], "caution": "Some of these results are doubtful; see the notes after them.", "values": {"r²SCAN_gap_without_the_coupling_eV": 0.82, "r²SCAN_gap_with_the_coupling_eV": 0.79, "valence_top_at": "near k = (0, 0.03, 0.03)", "conduction_bottom_at": "near k = (0, 0.11, 1)", "valence_spin_splitting_meV": 24, "valence_spin_splitting_coefficient_α_eV_Å": 0.26, "conduction_spin_splitting_meV": 5}, "structure": {"cell": {"a": 12.108, "b": 3.728, "c": 15.456}, "sites": [["Cu", "4a", 0, 0, 0], ["C", "8c", 0.1323, 0.2376, 0.3085], ["C", "8c", 0.191, 0.1227, 0.8794], ["C", "8c", 0.1914, 0.0973, 0.2408], ["N", "8c", 0.1474, 0.5238, 0.4518], ["H", "8c", 0.043, 0.2559, 0.8082], ["H", "8c", 0.1472, -0.0135, 0.186], ["S", "4b", 0.25, 0.6522, 0.5137], ["Cl", "4a", 0, 0, 0.5948]], "relaxed_in": "r²SCAN+rVV10", "starting_structure": "a measured one from the Crystallography Open Database"}, "ground_state": {"method": "r²SCAN+rVV10", "program": "dft", "energy_above_hull_meV_per_atom": 294, "magnetic_order": "none"}, "notes_on_the_results": {"notes": ["r²SCAN's gap with the coupling, 0.79 eV, is well under HSE06's with spin–orbit coupling, 1.66, which can make the spin splittings many times too large.", "Without the coupling, neither edge is a threefold level that lies clear of the other bands, so no split-off energy is given.", "Spins at the valence edge: the band's two branches lie 24 meV apart. The edge lies 0.048 Å⁻¹ from Γ, where time reversal makes them meet, and 6.6 meV higher than the band there. Near Γ they part by 2αk, with a linear coefficient α of 0.26 eV Å along [0 1 0] and next to nothing across it. The spins keep mostly to one axis, along [1 0 0]. Their component along it makes up 100% of their squared length, with each direction of k weighted by its splitting squared. Rashba's pattern makes up 51% of the spins' squared length, with the same weights.", "Spins at the conduction edge: the band's two branches lie 5.2 meV apart. The edge lies 0.187 Å⁻¹ from the zone-boundary point k = (0, 0, 1), where time reversal makes them meet, and 5.6 meV lower than the band there. That is more than the splitting, so the edge has been moved by something else, and no linear coefficient describes it.", "The remaining notes are on the crystal's structure and ground state.", "Its volume ends 6% smaller than in the measured structure from which it began. The calculation leaves out thermal and zero-point expansion."]}, "run_times": {"this_property": ["r²SCAN single point (30 atoms, 24 k-points): 15 s on 4 vCPUs (AMD EPYC).", "r²SCAN single point (30 atoms, 144 k-points): 15 s on 16 vCPUs (AMD EPYC).", "r²SCAN single point with band energies, 2 runs (30 atoms, 81 k-points): 15 s (bands at 31 k-points) and 20 s (bands at 100 k-points) on 16 vCPUs (AMD EPYC).", "r²SCAN+SOC single point with band energies (30 atoms, 48 k-points, with a search for the band edges over many further k-points): 80 s on 16 vCPUs (AMD EPYC).", "Together these used 36 vCPU-minutes."]}}